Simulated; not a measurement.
{"formula": "AgO", "space_group": "P2_1/c", "property": "electric field gradients and quadrupole couplings", "method": {"name": "r²SCAN", "program": "dft", "known_error": "In our tests on 74 crystals, 83 quadrupole couplings of various elements lay typically 10% from the measured ones, and within 25% four times in five, though small ones can be far off."}, "notes": ["The gradients are for atoms at rest. Vzz is the tensor's principal value of largest size. A coupling is the size of eQVzz/h, for the isotope's tabulated quadrupole moment Q (Stone, IAEA, INDC(NDS)-0833, 2021). A site's number counts its element's sites in the structure's order."], "caution": "The crystal's structure or ground state is in some doubt; see the notes after the results.", "structure": {"cell": {"a": 5.797, "b": 3.529, "c": 5.535, "beta": 107.12}, "sites": [["Ag", "2a", 0, 0, 0], ["Ag", "2d", 0.5, 0, 0.5], ["O", "4e", 0.2068, 0.1685, 0.7803]], "relaxed_in": "r²SCAN", "starting_structure": "a measured one from the Crystallography Open Database"}, "values": {"sites": {"Ag1": {"Vzz_1e21_V_per_m2": -3.73, "asymmetry": 0.21}, "Ag2": {"Vzz_1e21_V_per_m2": -15.1, "asymmetry": 0.27}, "O": {"Vzz_1e21_V_per_m2": -10.0, "asymmetry": 0.31, "Vzz_axis": "at 80° to its shortest bond (to Ag)", "isotope": "17O", "quadrupole_coupling_size_MHz": 6.22, "highest_NQR_line_MHz": 1.83}}}, "ground_state": {"method": "r²SCAN", "program": "dft", "energy_above_hull_meV_per_atom": 0, "magnetic_order": "none"}, "notes_on_the_results": {"notes": ["By Löwdin's projections, O's p orbital along the axis of Vzz holds 1.82 electrons, and the two across it 1.58 each on average. These counts move charge from anions to cations, so they compare only between sites with like neighbours, and to about 0.03 electron. They can explain a change of tens of percent in a gradient, but no smaller one.", "The remaining notes are on the crystal's structure and ground state.", "In r²SCAN, a gap as narrow as this crystal's is often half the real one, or less."]}, "run_times": {"this_property": ["r²SCAN single point with electric field gradients (8 atoms, 336 k-points): 6 s on 4 vCPUs (AMD EPYC).", "r²SCAN single point (8 atoms, 336 k-points): 23 s on 4 vCPUs (AMD EPYC).", "Together these used 1.9 vCPU-minutes."]}}